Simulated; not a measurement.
{"formula": "CuMgO2", "space_group": "I4_1/amd", "property": "band gap and magnetic moments under pressure", "method": {"name": "r²SCAN, from cells of slightly less and more volume with the shape and atoms relaxed, at 0 K", "program": "dft", "known_error": "In our tests of r²SCAN on nine mostly stiff crystals without moments, the gap's dE/d ln V was on average 1.0 eV from the measured one and its dE/dP 7 meV per GPa, though a soft crystal's error per GPa can be many times that, and those tests say nothing of a magnet's slopes."}, "notes": ["The remaining notes are on the crystal's structure and ground state.", "r²SCAN can choose the wrong magnetic order, or give one to a crystal that really has none."], "caution": "The crystal's structure or ground state is in some doubt; see the notes after the results.", "structure": {"origin_choice": 2, "cell": {"a": 4.013, "c": 9.468}, "sites": [["Cu", "4a", 0, 0.75, 0.125], ["Mg", "4b", 0, 0.25, 0.375], ["O", "8e", 0, 0.25, 0.1423]], "relaxed_in": "r²SCAN", "starting_structure": "a calculated one from the Alexandria database"}, "values": {"gap_slope_with_pressure_meV_per_GPa": -15.5, "gap_slope_with_log_volume_eV": 2.01, "least_direct_gap_slope_with_log_volume_eV": 2.23, "log_moment_slope_with_log_volume": 0.23, "hydrostatic_bulk_modulus_GPa": 130}, "ground_state": {"method": "r²SCAN", "program": "dft", "energy_above_hull_meV_per_atom": 67, "band_gap_eV": 0.69, "magnetic_order": "antiferromagnetic"}, "notes_on_the_results": {"notes": ["With 2% less and more volume (steps of 0.02 in ln V), and the shape and atoms relaxed, in the same magnetic order, the pressure changes by +2.79 and −2.40 GPa, which is a bulk modulus of 130 GPa. Each 1% of volume changes a by 0.09% and c by 0.82%.", "The r²SCAN gap changes by −42 meV when squeezed and by +39 meV when stretched, so dE/d ln V is 2.01 eV and dE/dP is −15.5 meV per GPa.", "The least direct gap changes by −46 meV when squeezed and by +43 meV when stretched, so its dE/d ln V is 2.23 eV and its dE/dP is −17.2 meV per GPa.", "The integral of the spin density's size, which is 0.18 μB per atom, changes by −0.52% when squeezed and by +0.42% when stretched, so d ln m/d ln V is 0.23.", "The remaining notes are on the crystal's structure and ground state.", "Another structure of this formula, one from the Materials Project in space group Cmme, lies 29 meV per atom below the crystal.", "Without a U, the gap in r²SCAN of a compound with moments on an open d shell can be several times too narrow."]}, "run_times": {"this_property": ["r²SCAN relaxation in a fixed cell, 7 runs (16 atoms, 240 k-points, spin-polarised): from 13 s (1 step) to 23 s (3 steps) on 16 vCPUs (AMD EPYC), summing to 2.3 min.", "r²SCAN single point with band energies, 3 runs (16 atoms, 240 k-points, spin-polarised): from 14 s (bands at 50 k-points) to 16 s (bands at 77 k-points) on 16 vCPUs (AMD EPYC), summing to 46 s.", "Together these used 49 vCPU-minutes."]}}